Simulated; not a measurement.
{"formula": "ZrCoSn", "space_group": "F-43m", "property": "plasma frequency and Fermi velocity", "method": {"name": "r²SCAN", "program": "The DFT code and BoltzTraP2 26.3.1", "known_error": "In our tests on 28 metals, its plasma frequencies missed the measured ones by 13% in the median and were mostly too high, most of all in the magnets Fe and FeSn, at 1.7 and 2.6 times the measured."}, "notes": ["BoltzTraP2 interpolated the bands from 168 irreducible k-points. The sums over the Fermi surface are at 300 K, without spin–orbit coupling, averaged over magnetic domains. The plasma frequency is Drude's, unscreened. All electrons are taken to have one mean free path λ, which isn't calculated. Correlations that make electrons heavier are left out.", "These are the figures of the magnetic order that is given, and can change much with that order.", "The remaining notes are on the crystal's structure and ground state.", "r²SCAN puts the magnetic metals Cr, Fe and Co too low in energy beside many of their compounds, so one that has been made can seem unstable, most of all where that element is among its competing phases.", "r²SCAN can give a metal moments that are too large, or that the real one lacks, and can choose the wrong order."], "caution": "The crystal's structure or ground state is in some doubt; see the notes after the results.", "values": {"plasma_frequency_eV": 2.86, "rms_fermi_velocity_1e5_m_per_s": 2.48, "resistivity_times_mean_free_path_1e-16_ohm_m2": 16.2}, "structure": {"cell": {"a": 6.157}, "sites": [["Zr", "4a", 0, 0, 0], ["Co", "4c", 0.25, 0.25, 0.25], ["Sn", "4b", 0.5, 0.5, 0.5]], "relaxed_in": "r²SCAN", "starting_structure": "a calculated one from the Alexandria database"}, "ground_state": {"method": "r²SCAN", "program": "dft", "energy_above_hull_meV_per_atom": 38, "magnetic_order": "antiferromagnetic"}, "notes_on_the_results": {"notes": ["On their own k-mesh, these sums have 0.99 states per eV and atom at the Fermi level.", "The remaining notes are on the crystal's structure and ground state.", "Another structure of this formula, a measured one (COD 1525309) in space group P-62m, lies 17 meV per atom below the crystal.", "In its magnetic order, a distortion strains the crystal by up to 0.2%, which is averaged out in the structure that is given."]}, "run_times": {"this_property": ["r²SCAN single point with band energies, 3 runs (6 atoms, 2,048 k-points, spin-polarised): from 42 s (bands at 168 k-points) to 54 s (bands at 320 k-points) on 16 vCPUs (Intel Xeon), summing to 2.4 min.", "BoltzTraP2, band interpolation and Boltzmann transport, 2 runs (6 atoms, 8 bands): 5 s (75 irreducible k-points) and 5 s (168 irreducible k-points) on 4 vCPUs (AMD EPYC).", "Together these used 39 vCPU-minutes."]}}